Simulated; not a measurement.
{"series": "A film of a polar (Pca2₁) fluorite-type crystal (111), 6 cation planes thick, at the polar bulk's lattice, between Si-ended CoSi₂(111) electrodes", "what_changes": "the film", "about": "These values are gathered from the members' own records, and the series may have further members that aren't given here. A pair of members is compared in the methods that have both. The methods disagree on it if two put it in opposite orders, each by more than any stated margin, and it's otherwise too close to tell if one is within that margin. Signs are counted likewise. A percentage is null where the mean size is within the margin. Agreement between methods doesn't show that they're right.", "quantities": [{"quantity": "the electron barrier at the top electrode, with the polarisation pointing towards it, with HSE06's band edges, in eV", "methods_and_checks": ["Each is a shorted, periodic stack at 0 K, relaxed in r²SCAN+rVV10 in VASP from one domain, with interfaces that the learned potential PET-MAD proposed. The other methods are single points on that structure. The electrodes are strained onto the film, by amounts and in cells that can differ between members. An alloy is one ordered arrangement. A stack with an electrode of pure Fe, Co or Ni has collinear spin, and any other has no spin, even if it's magnetic. A barrier is the distance from the Fermi level to the film's band edge, extrapolated to its outermost cations along the straight line of the electrostatic potential at its middle's atoms, whose slope is the field. In a polar (001) fluorite that line is fitted with a tail from each face, which falls to 31% a plane, so its field is the one that the middle would have without the faces' distortions. The values with HSE06's edges are r²SCAN+rVV10's, moved by HSE06's shift of the edge in the film's bulk, so for one bulk their changes are r²SCAN+rVV10's own. These ideal interfaces miss our marks against measured ones, which are rough, oxidised and full of defects. Our 52 barriers with HSE06's edges are a mean of 0.6 eV (28%) off, counting three that we couldn't calculate as wholly wrong, and their changes between electrodes 0.47 eV (94%), with 71% of signs right. In GaN the Fermi level always came out too near the valence band, by up to 1.2 eV. In our own tests, HSE06 in the whole stack differed from its edges alone by a mean of 0.15 eV, and by up to 0.7 (25%). An electrode twice as thick moved two stacks' barriers by up to 0.07 eV (3%), and Quantum ESPRESSO matched VASP's PBEsol barriers to a mean of 0.01 eV (under 1%). Faces of nearly the same energy can have very different barriers, and the search can miss a lower one. Between HfO₂, Hf₀.₅Zr₀.₅O₂ and ZrO₂ on one electrode, beyond the usual shift between those films, 30% of the barriers differed by over 0.25 eV (14% of their mean), and the worst by 2.5 eV, which can reverse the change on switching. So such a difference may come from the face that was found, and not from the film or electrode."], "members": [{"member": "HfO₂", "note": "Its cell has 45 Å², with an electrode strained by up to 5%.", "HSE06's edges on r²SCAN+rVV10's line-up": 2.49}, {"member": "Hf₀.₅Zr₀.₅O₂", "note": "Its cell has 45 Å², with an electrode strained by up to 5%.", "HSE06's edges on r²SCAN+rVV10's line-up": 1.91}, {"member": "ZrO₂", "note": "Its cell has 46 Å², with an electrode strained by up to 4%.", "HSE06's edges on r²SCAN+rVV10's line-up": 1.85}]}, {"quantity": "the electron barrier at the top electrode, with the polarisation pointing towards it, in eV", "methods_and_checks": ["Each is a shorted, periodic stack at 0 K, relaxed in r²SCAN+rVV10 in VASP from one domain, with interfaces that the learned potential PET-MAD proposed. The other methods are single points on that structure. The electrodes are strained onto the film, by amounts and in cells that can differ between members. An alloy is one ordered arrangement. A stack with an electrode of pure Fe, Co or Ni has collinear spin, and any other has no spin, even if it's magnetic. A barrier is the distance from the Fermi level to the film's band edge, extrapolated to its outermost cations along the straight line of the electrostatic potential at its middle's atoms, whose slope is the field. In a polar (001) fluorite that line is fitted with a tail from each face, which falls to 31% a plane, so its field is the one that the middle would have without the faces' distortions. These ideal interfaces miss our marks against measured ones, which are rough, oxidised and full of defects. Our 52 barriers with HSE06's edges are a mean of 0.6 eV (28%) off, counting three that we couldn't calculate as wholly wrong, and their changes between electrodes 0.47 eV (94%), with 71% of signs right. In GaN the Fermi level always came out too near the valence band, by up to 1.2 eV. In our own tests, HSE06 in the whole stack differed from its edges alone by a mean of 0.15 eV, and by up to 0.7 (25%). An electrode twice as thick moved two stacks' barriers by up to 0.07 eV (3%), and Quantum ESPRESSO matched VASP's PBEsol barriers to a mean of 0.01 eV (under 1%). Faces of nearly the same energy can have very different barriers, and the search can miss a lower one. Between HfO₂, Hf₀.₅Zr₀.₅O₂ and ZrO₂ on one electrode, beyond the usual shift between those films, 30% of the barriers differed by over 0.25 eV (14% of their mean), and the worst by 2.5 eV, which can reverse the change on switching. So such a difference may come from the face that was found, and not from the film or electrode."], "members": [{"member": "HfO₂", "note": "Its cell has 45 Å², with an electrode strained by up to 5%.", "r²SCAN+rVV10": 2.07, "PBEsol": 1.78, "LDA": 1.66, "RPBE": 1.93}, {"member": "Hf₀.₅Zr₀.₅O₂", "note": "Its cell has 45 Å², with an electrode strained by up to 5%.", "r²SCAN+rVV10": 1.49, "PBEsol": 1.28, "LDA": 1.21, "RPBE": 1.34}, {"member": "ZrO₂", "note": "Its cell has 46 Å², with an electrode strained by up to 4%.", "r²SCAN+rVV10": 1.44, "PBEsol": 1.22, "LDA": 1.17, "RPBE": 1.28}], "agreement": {"margin": 0.05, "all methods": {"on_each_member's_sign": {"agree": 3, "disagree": 0}, "on_each_pair's_order": {"agree": 2, "disagree": 0, "too_close_to_tell": 1}}, "PBEsol against r²SCAN+rVV10": {"on_each_member's_sign": {"agree": 3, "disagree": 0}, "on_each_pair's_order": {"agree": 2, "disagree": 0, "too_close_to_tell": 1}, "mean_difference": -0.24, "mean_absolute_difference_as_percent_of_the_mean_size": 14.4, "mean_absolute_difference_in_changes_between_members_as_percent_of_their_mean_size": 12.7}, "LDA against r²SCAN+rVV10": {"on_each_member's_sign": {"agree": 3, "disagree": 0}, "on_each_pair's_order": {"agree": 2, "disagree": 0, "too_close_to_tell": 1}, "mean_difference": -0.32, "mean_absolute_difference_as_percent_of_the_mean_size": 19.2, "mean_absolute_difference_in_changes_between_members_as_percent_of_their_mean_size": 22.2}, "RPBE against r²SCAN+rVV10": {"on_each_member's_sign": {"agree": 3, "disagree": 0}, "on_each_pair's_order": {"agree": 2, "disagree": 0, "too_close_to_tell": 1}, "mean_difference": -0.15, "mean_absolute_difference_as_percent_of_the_mean_size": 9.0, "mean_absolute_difference_in_changes_between_members_as_percent_of_their_mean_size": 3.2}}}, {"quantity": "the electron barrier at the top electrode, with the polarisation pointing away from it, with HSE06's band edges, in eV", "methods_and_checks": ["Each is a shorted, periodic stack at 0 K, relaxed in r²SCAN+rVV10 in VASP from one domain, with interfaces that the learned potential PET-MAD proposed. The other methods are single points on that structure. The electrodes are strained onto the film, by amounts and in cells that can differ between members. An alloy is one ordered arrangement. A stack with an electrode of pure Fe, Co or Ni has collinear spin, and any other has no spin, even if it's magnetic. A barrier is the distance from the Fermi level to the film's band edge, extrapolated to its outermost cations along the straight line of the electrostatic potential at its middle's atoms, whose slope is the field. In a polar (001) fluorite that line is fitted with a tail from each face, which falls to 31% a plane, so its field is the one that the middle would have without the faces' distortions. The values with HSE06's edges are r²SCAN+rVV10's, moved by HSE06's shift of the edge in the film's bulk, so for one bulk their changes are r²SCAN+rVV10's own. These ideal interfaces miss our marks against measured ones, which are rough, oxidised and full of defects. Our 52 barriers with HSE06's edges are a mean of 0.6 eV (28%) off, counting three that we couldn't calculate as wholly wrong, and their changes between electrodes 0.47 eV (94%), with 71% of signs right. In GaN the Fermi level always came out too near the valence band, by up to 1.2 eV. In our own tests, HSE06 in the whole stack differed from its edges alone by a mean of 0.15 eV, and by up to 0.7 (25%). An electrode twice as thick moved two stacks' barriers by up to 0.07 eV (3%), and Quantum ESPRESSO matched VASP's PBEsol barriers to a mean of 0.01 eV (under 1%). Faces of nearly the same energy can have very different barriers, and the search can miss a lower one. Between HfO₂, Hf₀.₅Zr₀.₅O₂ and ZrO₂ on one electrode, beyond the usual shift between those films, 30% of the barriers differed by over 0.25 eV (14% of their mean), and the worst by 2.5 eV, which can reverse the change on switching. So such a difference may come from the face that was found, and not from the film or electrode."], "members": [{"member": "HfO₂", "note": "Its cell has 45 Å², with an electrode strained by up to 5%.", "HSE06's edges on r²SCAN+rVV10's line-up": 2.2}, {"member": "Hf₀.₅Zr₀.₅O₂", "note": "Its cell has 45 Å², with an electrode strained by up to 5%.", "HSE06's edges on r²SCAN+rVV10's line-up": 1.91}, {"member": "ZrO₂", "note": "Its cell has 46 Å², with an electrode strained by up to 4%.", "HSE06's edges on r²SCAN+rVV10's line-up": 1.77}]}, {"quantity": "the electron barrier at the top electrode, with the polarisation pointing away from it, in eV", "methods_and_checks": ["Each is a shorted, periodic stack at 0 K, relaxed in r²SCAN+rVV10 in VASP from one domain, with interfaces that the learned potential PET-MAD proposed. The other methods are single points on that structure. The electrodes are strained onto the film, by amounts and in cells that can differ between members. An alloy is one ordered arrangement. A stack with an electrode of pure Fe, Co or Ni has collinear spin, and any other has no spin, even if it's magnetic. A barrier is the distance from the Fermi level to the film's band edge, extrapolated to its outermost cations along the straight line of the electrostatic potential at its middle's atoms, whose slope is the field. In a polar (001) fluorite that line is fitted with a tail from each face, which falls to 31% a plane, so its field is the one that the middle would have without the faces' distortions. These ideal interfaces miss our marks against measured ones, which are rough, oxidised and full of defects. Our 52 barriers with HSE06's edges are a mean of 0.6 eV (28%) off, counting three that we couldn't calculate as wholly wrong, and their changes between electrodes 0.47 eV (94%), with 71% of signs right. In GaN the Fermi level always came out too near the valence band, by up to 1.2 eV. In our own tests, HSE06 in the whole stack differed from its edges alone by a mean of 0.15 eV, and by up to 0.7 (25%). An electrode twice as thick moved two stacks' barriers by up to 0.07 eV (3%), and Quantum ESPRESSO matched VASP's PBEsol barriers to a mean of 0.01 eV (under 1%). Faces of nearly the same energy can have very different barriers, and the search can miss a lower one. Between HfO₂, Hf₀.₅Zr₀.₅O₂ and ZrO₂ on one electrode, beyond the usual shift between those films, 30% of the barriers differed by over 0.25 eV (14% of their mean), and the worst by 2.5 eV, which can reverse the change on switching. So such a difference may come from the face that was found, and not from the film or electrode."], "members": [{"member": "HfO₂", "note": "Its cell has 45 Å², with an electrode strained by up to 5%.", "r²SCAN+rVV10": 1.78, "PBEsol": 1.5, "LDA": 1.39, "RPBE": 1.64}, {"member": "Hf₀.₅Zr₀.₅O₂", "note": "Its cell has 45 Å², with an electrode strained by up to 5%.", "r²SCAN+rVV10": 1.48, "PBEsol": 1.24, "LDA": 1.16, "RPBE": 1.31}, {"member": "ZrO₂", "note": "Its cell has 46 Å², with an electrode strained by up to 4%.", "r²SCAN+rVV10": 1.36, "PBEsol": 1.12, "LDA": 1.06, "RPBE": 1.18}], "agreement": {"margin": 0.05, "all methods": {"on_each_member's_sign": {"agree": 3, "disagree": 0}, "on_each_pair's_order": {"agree": 3, "disagree": 0}}, "PBEsol against r²SCAN+rVV10": {"on_each_member's_sign": {"agree": 3, "disagree": 0}, "on_each_pair's_order": {"agree": 3, "disagree": 0}, "mean_difference": -0.253, "mean_absolute_difference_as_percent_of_the_mean_size": 16.5, "mean_absolute_difference_in_changes_between_members_as_percent_of_their_mean_size": 9.5}, "LDA against r²SCAN+rVV10": {"on_each_member's_sign": {"agree": 3, "disagree": 0}, "on_each_pair's_order": {"agree": 3, "disagree": 0}, "mean_difference": -0.337, "mean_absolute_difference_as_percent_of_the_mean_size": 21.9, "mean_absolute_difference_in_changes_between_members_as_percent_of_their_mean_size": 21.4}, "RPBE against r²SCAN+rVV10": {"on_each_member's_sign": {"agree": 3, "disagree": 0}, "on_each_pair's_order": {"agree": 3, "disagree": 0}, "mean_difference": -0.163, "mean_absolute_difference_as_percent_of_the_mean_size": 10.6, "mean_absolute_difference_in_changes_between_members_as_percent_of_their_mean_size": 9.5}}}, {"quantity": "the upward polarisation in the film's middle, as a share of the bulk's at the same strain, after relaxing from the upward state", "methods_and_checks": ["Each is a shorted, periodic stack at 0 K, relaxed in r²SCAN+rVV10 in VASP from one domain, with interfaces that the learned potential PET-MAD proposed. The other methods are single points on that structure. The electrodes are strained onto the film, by amounts and in cells that can differ between members. An alloy is one ordered arrangement. A stack with an electrode of pure Fe, Co or Ni has collinear spin, and any other has no spin, even if it's magnetic. The barriers' changes on switching also miss our mark. Eight are a mean of 0.7 eV (130%) from measured ones, which is worse than guessing no change. SrRuO₃'s screening length on BaTiO₃ is 2.1 and 3.4 times two measured ones. An electrode twice as thick moved two stacks' changes by 0.05 eV (14 and 10%). Faces of nearly the same energy can have very different barriers, and the search can miss a lower one. Between HfO₂, Hf₀.₅Zr₀.₅O₂ and ZrO₂ on one electrode, beyond the usual shift between those films, 30% of the barriers differed by over 0.25 eV (14% of their mean), and the worst by 2.5 eV, which can reverse the change on switching. So such a difference may come from the face that was found, and not from the film or electrode."], "members": [{"member": "HfO₂", "note": "Its cell has 45 Å², with an electrode strained by up to 5%.", "r²SCAN+rVV10": 1.1}, {"member": "Hf₀.₅Zr₀.₅O₂", "note": "Its cell has 45 Å², with an electrode strained by up to 5%.", "r²SCAN+rVV10": 1.02}, {"member": "ZrO₂", "note": "Its cell has 46 Å², with an electrode strained by up to 4%.", "r²SCAN+rVV10": 1.06}]}, {"quantity": "the top electrode's electron barrier with the polarisation pointing away from it, less that with it pointing towards it, in eV", "methods_and_checks": ["Each is a shorted, periodic stack at 0 K, relaxed in r²SCAN+rVV10 in VASP from one domain, with interfaces that the learned potential PET-MAD proposed. The other methods are single points on that structure. The electrodes are strained onto the film, by amounts and in cells that can differ between members. An alloy is one ordered arrangement. A stack with an electrode of pure Fe, Co or Ni has collinear spin, and any other has no spin, even if it's magnetic. A barrier is the distance from the Fermi level to the film's band edge, extrapolated to its outermost cations along the straight line of the electrostatic potential at its middle's atoms, whose slope is the field. In a polar (001) fluorite that line is fitted with a tail from each face, which falls to 31% a plane, so its field is the one that the middle would have without the faces' distortions. A cubic electrode on a perovskite starts from one registry in both polarities, and otherwise each polarity has its own lowest interfaces. A change in their bonding can outweigh the imperfect screening, and reverse the sign. The barriers' changes on switching also miss our mark. Eight are a mean of 0.7 eV (130%) from measured ones, which is worse than guessing no change. SrRuO₃'s screening length on BaTiO₃ is 2.1 and 3.4 times two measured ones. An electrode twice as thick moved two stacks' changes by 0.05 eV (14 and 10%). Faces of nearly the same energy can have very different barriers, and the search can miss a lower one. Between HfO₂, Hf₀.₅Zr₀.₅O₂ and ZrO₂ on one electrode, beyond the usual shift between those films, 30% of the barriers differed by over 0.25 eV (14% of their mean), and the worst by 2.5 eV, which can reverse the change on switching. So such a difference may come from the face that was found, and not from the film or electrode."], "members": [{"member": "HfO₂", "note": "Its cell has 45 Å², with an electrode strained by up to 5%.", "r²SCAN+rVV10": -0.29, "PBEsol": -0.27, "LDA": -0.27, "RPBE": -0.28}, {"member": "Hf₀.₅Zr₀.₅O₂", "note": "Its cell has 45 Å², with an electrode strained by up to 5%.", "r²SCAN+rVV10": 0.0, "PBEsol": -0.04, "LDA": -0.05, "RPBE": -0.03}, {"member": "ZrO₂", "note": "Its cell has 46 Å², with an electrode strained by up to 4%.", "r²SCAN+rVV10": -0.07, "PBEsol": -0.1, "LDA": -0.11, "RPBE": -0.09}], "agreement": {"margin": 0.05, "all methods": {"on_each_member's_sign": {"agree": 2, "disagree": 0, "too_close_to_tell": 1}, "on_each_pair's_order": {"agree": 3, "disagree": 0}}, "PBEsol against r²SCAN+rVV10": {"on_each_member's_sign": {"agree": 2, "disagree": 0, "too_close_to_tell": 1}, "on_each_pair's_order": {"agree": 3, "disagree": 0}, "mean_difference": -0.0167, "mean_absolute_difference_as_percent_of_the_mean_size": 25.0, "mean_absolute_difference_in_changes_between_members_as_percent_of_their_mean_size": 20.7}, "LDA against r²SCAN+rVV10": {"on_each_member's_sign": {"agree": 2, "disagree": 0, "too_close_to_tell": 1}, "on_each_pair's_order": {"agree": 3, "disagree": 0}, "mean_difference": -0.0233, "mean_absolute_difference_as_percent_of_the_mean_size": 30.6, "mean_absolute_difference_in_changes_between_members_as_percent_of_their_mean_size": 24.1}, "RPBE against r²SCAN+rVV10": {"on_each_member's_sign": {"agree": 2, "disagree": 0, "too_close_to_tell": 1}, "on_each_pair's_order": {"agree": 3, "disagree": 0}, "mean_difference": -0.0133, "mean_absolute_difference_as_percent_of_the_mean_size": 16.7, "mean_absolute_difference_in_changes_between_members_as_percent_of_their_mean_size": 13.8}}}, {"quantity": "the top electrode's effective screening length, in Å", "methods_and_checks": ["Each is a shorted, periodic stack at 0 K, relaxed in r²SCAN+rVV10 in VASP from one domain, with interfaces that the learned potential PET-MAD proposed. The other methods are single points on that structure. The electrodes are strained onto the film, by amounts and in cells that can differ between members. An alloy is one ordered arrangement. A stack with an electrode of pure Fe, Co or Ni has collinear spin, and any other has no spin, even if it's magnetic. A barrier is the distance from the Fermi level to the film's band edge, extrapolated to its outermost cations along the straight line of the electrostatic potential at its middle's atoms, whose slope is the field. In a polar (001) fluorite that line is fitted with a tail from each face, which falls to 31% a plane, so its field is the one that the middle would have without the faces' distortions. The effective screening length is ε₀ times the barrier's change on switching, over the displacement field's. A cubic electrode on a perovskite starts from one registry in both polarities, and otherwise each polarity has its own lowest interfaces. A change in their bonding can outweigh the imperfect screening, and reverse the sign. The barriers' changes on switching also miss our mark. Eight are a mean of 0.7 eV (130%) from measured ones, which is worse than guessing no change. SrRuO₃'s screening length on BaTiO₃ is 2.1 and 3.4 times two measured ones. An electrode twice as thick moved two stacks' changes by 0.05 eV (14 and 10%). Faces of nearly the same energy can have very different barriers, and the search can miss a lower one. Between HfO₂, Hf₀.₅Zr₀.₅O₂ and ZrO₂ on one electrode, beyond the usual shift between those films, 30% of the barriers differed by over 0.25 eV (14% of their mean), and the worst by 2.5 eV, which can reverse the change on switching. So such a difference may come from the face that was found, and not from the film or electrode."], "members": [{"member": "HfO₂", "note": "Its cell has 45 Å², with an electrode strained by up to 5%.", "r²SCAN+rVV10": -0.036}, {"member": "Hf₀.₅Zr₀.₅O₂", "note": "Its cell has 45 Å², with an electrode strained by up to 5%.", "r²SCAN+rVV10": -0.001}, {"member": "ZrO₂", "note": "Its cell has 46 Å², with an electrode strained by up to 4%.", "r²SCAN+rVV10": -0.01}]}, {"quantity": "the field along the polarisation, in MV/cm", "methods_and_checks": ["Each is a shorted, periodic stack at 0 K, relaxed in r²SCAN+rVV10 in VASP from one domain, with interfaces that the learned potential PET-MAD proposed. The other methods are single points on that structure. The electrodes are strained onto the film, by amounts and in cells that can differ between members. An alloy is one ordered arrangement. A stack with an electrode of pure Fe, Co or Ni has collinear spin, and any other has no spin, even if it's magnetic. A barrier is the distance from the Fermi level to the film's band edge, extrapolated to its outermost cations along the straight line of the electrostatic potential at its middle's atoms, whose slope is the field. In a polar (001) fluorite that line is fitted with a tail from each face, which falls to 31% a plane, so its field is the one that the middle would have without the faces' distortions. A cubic electrode on a perovskite starts from one registry in both polarities, and otherwise each polarity has its own lowest interfaces. A change in their bonding can outweigh the imperfect screening, and reverse the sign. The barriers' changes on switching also miss our mark. Eight are a mean of 0.7 eV (130%) from measured ones, which is worse than guessing no change. SrRuO₃'s screening length on BaTiO₃ is 2.1 and 3.4 times two measured ones. An electrode twice as thick moved two stacks' changes by 0.05 eV (14 and 10%). Faces of nearly the same energy can have very different barriers, and the search can miss a lower one. Between HfO₂, Hf₀.₅Zr₀.₅O₂ and ZrO₂ on one electrode, beyond the usual shift between those films, 30% of the barriers differed by over 0.25 eV (14% of their mean), and the worst by 2.5 eV, which can reverse the change on switching. So such a difference may come from the face that was found, and not from the film or electrode."], "members": [{"member": "HfO₂", "note": "Its cell has 45 Å², with an electrode strained by up to 5%.", "r²SCAN+rVV10": 1.98, "PBEsol": 1.85, "LDA": 1.84, "RPBE": 1.92}, {"member": "Hf₀.₅Zr₀.₅O₂", "note": "Its cell has 45 Å², with an electrode strained by up to 5%.", "r²SCAN+rVV10": 0.03, "PBEsol": 0.25, "LDA": 0.34, "RPBE": 0.19}, {"member": "ZrO₂", "note": "Its cell has 46 Å², with an electrode strained by up to 4%.", "r²SCAN+rVV10": 0.5, "PBEsol": 0.68, "LDA": 0.74, "RPBE": 0.62}], "agreement": {"margin": 0.3, "all methods": {"on_each_member's_sign": {"agree": 2, "disagree": 0, "too_close_to_tell": 1}, "on_each_pair's_order": {"agree": 3, "disagree": 0}}, "PBEsol against r²SCAN+rVV10": {"on_each_member's_sign": {"agree": 2, "disagree": 0, "too_close_to_tell": 1}, "on_each_pair's_order": {"agree": 3, "disagree": 0}, "mean_difference": 0.09, "mean_absolute_difference_as_percent_of_the_mean_size": 21.1, "mean_absolute_difference_in_changes_between_members_as_percent_of_their_mean_size": 17.9}, "LDA against r²SCAN+rVV10": {"on_each_member's_sign": {"agree": 2, "disagree": 0, "too_close_to_tell": 1}, "on_each_pair's_order": {"agree": 3, "disagree": 0}, "mean_difference": 0.137, "mean_absolute_difference_as_percent_of_the_mean_size": 27.5, "mean_absolute_difference_in_changes_between_members_as_percent_of_their_mean_size": 23.1}, "RPBE against r²SCAN+rVV10": {"on_each_member's_sign": {"agree": 2, "disagree": 0, "too_close_to_tell": 1}, "on_each_pair's_order": {"agree": 3, "disagree": 0}, "mean_difference": 0.0733, "mean_absolute_difference_as_percent_of_the_mean_size": 13.5, "mean_absolute_difference_in_changes_between_members_as_percent_of_their_mean_size": 11.3}}}]}